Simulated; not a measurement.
{"formula": "Ce6RuBr10", "space_group": "P-1", "property": "orbital make-up of the electronic states", "method": {"name": "r²SCAN+U (U = 1 eV on Ce), with Löwdin's projections of the states", "program": "dft", "known_error": "We haven't tested it with a U on an f shell, and without a U another choice of orbitals often changes a share by 10 to 60% of itself, and typically moves a centre by 0.1 eV, or by 0.3 for an early metal's d and 0.7 for a metal's p."}, "notes": ["The DFT code projects the states on free atoms' orbitals, made orthogonal by Löwdin's method, and our own script averages over energy, so counts and shares are approximate.", "A shell's centre is the mean energy of the middle 80% of its filled states, over all its element's atoms, and its marks are the means around their 10% and 90% points. Its count includes its share of the bonds, so a formally empty shell has one too.", "Energies are from the valence-band top, and states are counted down to −12 eV, or −17 for Ce 5d and Br 4p. A shell may have gaps between its marks, so its centre is a mean and needn't be a level. Weight in a distant band can pull a mark far out, and the centre too.", "The U lowers the filled states of the shell that it acts on and raises the empty ones, so these figures depend on its size.", "The shares of the highest filled and the lowest empty state are means over any states that are degenerate with them. Those within 0.3 eV can differ, since a flatter band nearby can outweigh that state.", "The rest of the states lies in shells that aren't named, such as most elements' outer s, or in no orbital, as between the atoms. Most metals' empty p shells aren't projected on, so their neighbours' counts and shares take in part of that weight.", "The d shell of Ce is wide enough to take in part of the neighbours' states, so its weight in the filled states can be too high.", "These states are calculated without spin–orbit coupling, which would split Br 4p and Ce 4f.", "The remaining notes are on the crystal's structure and ground state.", "r²SCAN+U can choose the wrong magnetic order, or give one to a crystal that really has none."], "caution": "The crystal's structure or ground state is in some doubt; see the notes after the results.", "values": {"filled_shells": {"Ce 5d": {"electrons_per_atom": 1.8, "centre_eV": -3.25, "lower_mark_eV": -7.0, "upper_mark_eV": -0.2}, "Ce 4f": {"electrons_per_atom": 1.2, "centre_eV": -1.43, "lower_mark_eV": -2.6, "upper_mark_eV": -1.1}, "Ru 4d": {"electrons_per_atom": 7.2, "centre_eV": -2.37, "lower_mark_eV": -2.8, "upper_mark_eV": -2.0}, "Br 4p": {"electrons_per_atom": 5.3, "centre_eV": -4.96, "lower_mark_eV": -5.8, "upper_mark_eV": -4.2}}, "shares_within_0.3_eV_of_the_valence_band_top_percent": {"Ce 5d": 73, "Ce 4f": 8, "Br 4p": 4, "the rest": 15}, "shares_within_0.3_eV_of_the_conduction_band_bottom_percent": {"Ce 4f": 80, "Ce 5d": 15, "Br 4p": 1, "the rest": 3}, "shares_of_the_highest_filled_state_percent": {"Ce 5d": 73, "Ce 4f": 8, "Br 4p": 4, "the rest": 15}, "shares_of_the_lowest_empty_state_percent": {"Ce 4f": 86, "Ce 5d": 11, "Br 4p": 1, "the rest": 2}}, "structure": {"cell": {"a": 7.762, "b": 9.489, "c": 9.501, "alpha": 109.51, "beta": 106.89, "gamma": 97.38}, "sites": [["Ce", "2i", 0.0257, 0.903, 0.7016], ["Ce", "2i", 0.1264, 0.759, 0.0481], ["Ce", "2i", 0.3827, 0.2011, 0.1534], ["Ru", "1a", 0, 0, 0], ["Br", "2i", 0.0904, 0.8293, 0.3715], ["Br", "2i", 0.1919, 0.6388, 0.7341], ["Br", "2i", 0.2555, 0.4618, 0.0832], ["Br", "2i", 0.3649, 0.283, 0.4713], ["Br", "2i", 0.4501, 0.0782, 0.8254]], "relaxed_in": "r²SCAN+U (U = 1 eV on Ce)", "starting_structure": "a guess, made by putting other elements into another crystal's structure, and relaxing or resizing it with learned potentials"}, "ground_state": {"method": "r²SCAN+U", "program": "dft", "energy_above_hull_meV_per_atom": 0, "magnetic_order": "antiferromagnetic", "kind_of_order_is_decided_in_this_method": false}, "notes_on_the_results": {"notes": ["The remaining notes are on the crystal's structure and ground state.", "One compound that might be among its lowest competing phases, Ce₃RuBr₃ (structure by analogy, space group P2_1/m, with 14 atoms in its primitive cell), went uncalculated, so the energy above the hull may be too low.", "The magnetic order is undecided, since the lowest states are too close to rank with confidence.", "The gap depends on the order: in r²SCAN+U and on the same k-points, another state, with a net moment of 8.0 μB per formula unit, has a gap that is 0.08 eV narrower.", "The electrons with a U may settle in several states, and this is the lowest that a search found in this cell.", "The crystal has moments on Ru, which has no U, and in our tests on such compounds the gap in r²SCAN+U was typically a third of HSE06's.", "The ground state leaves out spin–orbit coupling, which is strong on Ru, and can change or remove the moments, and with them the order and any gap."]}, "run_times": {"this_property": ["r²SCAN+U single point with density of states (34 atoms, 36 k-points, 168-point k-mesh for the density of states, spin-polarised): 11 min on 16 vCPUs (Intel Xeon)."]}}